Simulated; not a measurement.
{"formula": "LiPtBr4", "space_group": "P2_1/c", "property": "band gap", "method": {"name": "HSE06, without phonons or spin–orbit coupling", "program": "dft", "known_error": "In our one test on a magnet of a 4d or 5d metal HSE06's gap was about 2 eV wider than the measured one, and in 44 magnetic insulators of 3d metals it missed by 0.7 eV on average."}, "notes": ["Whether the gap is direct is judged in the zone of the magnetic cell, which is 4 times as large as the crystal's primitive cell and folds its bands.", "Spin–orbit coupling, which is left out, may change this gap.", "The remaining notes are on the crystal's structure and ground state.", "The magnetic orders were compared without spin–orbit coupling, which is strong on Pt, and can change which is lowest.", "r²SCAN+rVV10 can choose the wrong magnetic order, or give one to a crystal that really has none."], "values": {"band_gap_eV": 1.65, "gap_type": "indirect, but nearly direct", "least_direct_gap_eV": 1.67, "band_gap_with_spin_orbit_eV": null, "sizes_of_the_largest_moments_within_atomic_spheres_μB": {"Pt": 0.52, "Br": 0.15}}, "structure": {"cell": {"a": 6.482, "b": 3.851, "c": 12.239, "beta": 101.48}, "sites": [["Li", "2a", 0, 0, 0], ["Pt", "2d", 0.5, 0, 0.5], ["Br", "4e", 0.1439, 0.0002, 0.3795], ["Br", "4e", 0.3872, 0.5543, 0.622]], "relaxed_in": "r²SCAN+rVV10", "starting_structure": "a calculated one from the Alexandria database"}, "ground_state": {"method": "r²SCAN+rVV10", "program": "dft", "energy_above_hull_meV_per_atom": 49, "band_gap_eV": 0.82, "band_gap_with_spin_orbit_eV": 0.78, "magnetic_order": "antiferromagnetic"}, "notes_on_the_results": {"notes": ["HSE06 with spin–orbit coupling isn't set up here for magnets. The change that the coupling makes in r²SCAN+rVV10 would leave a gap of 1.61 eV, but what it does to this partly filled shell there needn't hold in HSE06."]}, "run_times": {"this_property": ["HSE06 single point with band energies (48 atoms, 4 k-points, bands at 10 k-points, spin-polarised): 5.3 min on 32 vCPUs (Intel Xeon)."]}}